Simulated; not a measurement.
{"material": "amorphous SiO₂/largely crystalline HfO₂ with an oxide layer of 75% Sr and 25% Sc", "family": "dipole layers between amorphous silica and largely crystalline hafnia", "design": {"dopant": "Sc", "codopant": "Sr", "share": 75}, "added_cations_1e14_per_cm2": {"Sc": 1.81, "Sr": 5.44}, "method": "Learned potentials made this structure. NEP89 quenched the two films, and PET-MAD relaxed them, and then, with every mass set to 25 u, melted the middle of the stack at 5000 K, held it at 3200 K for 4.5 ps, cooled it to 1400 K in 9 ps and then to 100 K, and relaxed it. r²SCAN at 500 eV (PAW, Γ point, dipole correction) then relaxed it for up to 12 steps, towards 0.12 eV/Å. Atoms tagged 0 stayed where the potentials put them, and those tagged 2 moved as one body. The undoped stacks' and crystalline oxides' values were calculated beforehand in the DFT code, with the same PAW files. A threshold shift is the vacuum step of a blank, which is the same stack with a layer of HfO₂, less this stack's.", "check_against_measurements": "This method missed its check: for six elements, differences between mean shifts were 0.32 V off, where 0.25 was allowed and predicting no change gives 0.44. That supports a large change's direction, and not its size. The other quantities are unchecked. Measured with Sc alone, in other stacks: −0.05 V for a whole film of its oxide, with fixed charge taken out (Adachi et al., ECS Transactions 11(4), 157, 2007). Measured with Sr alone, in other stacks: the most negative of five caps of unknown dose (Kirsch et al., Applied Physics Letters, 2008), whose shifts were 0.25 to 0.6 V in size (Sivasubramani et al., VLSI Symposium 2007).", "limits": "There is no silicon channel, gate metal or fixed charge, and the layer was put at the interface by hand. The potentials have no explicit long-range electrostatics. PET-MAD's energies favour large dipoles more than r²SCAN's do, so it probably exaggerates differences between layers. The slab's free faces can set its gap. The melt's height is fixed by an assumed volume for each oxide, which the added thickness mostly repeats.", "note": "This is one small glass. Its step scatters from glass to glass by 0.6 to 1.2 V, depending on the layer, so only the mean of many is a prediction. A state's shares are as the DFT code divides it among the atoms, and another division would give other shares.", "zero_of_the_shifts": "The blank only adds HfO₂ to HfO₂, which should shift nothing, yet its vacuum step lies 0.26 ± 0.05 V from that of the stack with no layer, for an unknown cause. So the zero of these shifts is unsure by about that much, and those from the blank were mostly more negative than the measured ones.", "threshold_shift_of_all_cells_V": {"mean": -0.955, "standard_error": 0.077, "cells": 127, "mean_from_the_stack_with_no_layer": -0.691}, "r2SCAN": {"vacuum_step_hafnia_less_silica_eV": 0.347, "slab_gap_eV": 3.546, "highest_filled_state_shares": {"O": 0.93, "Si": 0.0, "Hf": 0.06, "Sr": 0.0, "Sc": 0.01}, "lowest_empty_state_shares": {"O": 0.68, "Si": 0.25, "Hf": 0.01, "Sr": 0.03, "Sc": 0.04}, "threshold_shift_V": -1.354, "largest_force_left_eV_per_angstrom": 0.112, "dopants": {"Sc": {"effective_coordination_number": 4.44, "oxygen_bond_angstrom": 2.068, "share_of_its_oxygens_on_Si": 0.5, "share_of_its_oxygens_on_Hf": 0.5}, "Sr": {"effective_coordination_number": 5.34, "oxygen_bond_angstrom": 2.541, "share_of_its_oxygens_on_Si": 0.34, "share_of_its_oxygens_on_Hf": 0.72}}, "Si_O_Si_bridges": 44, "oxygens_on_one_Si": 8, "O_O_bonds": 0}, "structure_from_the_learned_potentials": {"cell_angstrom": [10.5, 10.5, 29.0], "elements": "O Si O Si O O O O O O Si O Si O O O O Si O Si O O O Si O O Si O O O O Si Si Si O O Si O Si O O O O O O O Si Si Si O Si O Si Si O Si O O O O Si O Si Si O O O O O O Si O O Hf O O Hf Hf Hf Hf O Hf O O Hf O Hf Hf Hf Hf O Hf O O O Hf O O Hf Hf O O O O O O O O O O O Hf Hf O O O O O Hf O Hf Hf O Hf Hf O O O Hf O O O O O O O Hf O O O O O O O Sr Sr Sr O O O O O O Sc O O Sr Sc Sr Sr O", "tags": "01110011101001001010010001100110000011100011000111010000011110111111101121121222211212222111122112211222212212121121222121121112222112111112121111111111111111111", "positions_angstrom": [[3.092, 1.121, 7.558], [2.725, 9.383, 10.518], [5.301, 6.305, 9.645], [6.146, 1.217, 11.055], [2.183, 6.984, 5.766], [3.866, 6.94, 7.807], [2.04, 2.015, 9.747], [9.628, 8.38, 9.683], [10.317, 1.419, 12.835], [9.058, 6.115, 8.476], [9.841, 0.055, 13.693], [5.565, 9.463, 7.399], [1.804, 0.98, 8.523], [0.348, 6.242, 10.585], [3.583, 2.873, 5.744], [0.832, 9.074, 6.405], [9.525, 2.467, 10.443], [8.568, 6.41, 6.965], [1.907, 9.986, 9.258], [7.041, 9.083, 7.961], [3.903, 4.361, 8.041], [2.106, 8.048, 11.24], [1.005, 6.893, 8.078], [4.42, 4.039, 6.526], [9.868, 6.897, 6.076], [4.173, 8.862, 9.991], [7.115, 3.852, 11.943], [9.535, 0.22, 5.397], [8.294, 2.97, 8.026], [2.8, 0.182, 11.56], [4.665, 1.487, 10.407], [8.001, 0.454, 5.93], [0.483, 0.132, 6.132], [3.167, 1.306, 5.952], [6.786, 10.088, 5.192], [8.024, 4.979, 6.343], [2.119, 3.964, 12.802], [6.441, 5.156, 12.614], [6.68, 6.787, 12.658], [7.524, 7.674, 7.207], [7.779, 2.079, 5.751], [0.487, 0.898, 7.578], [6.751, 8.63, 9.525], [0.584, 3.778, 12.231], [7.997, 10.326, 7.459], [5.934, 3.531, 6.733], [3.774, 6.914, 6.163], [8.137, 2.741, 9.599], [3.146, 1.689, 10.915], [0.573, 9.881, 14.448], [7.532, 3.424, 6.675], [8.139, 7.065, 12.008], [3.947, 5.738, 8.914], [5.308, 9.598, 5.802], [4.627, 8.132, 5.451], [0.841, 7.464, 6.554], [4.285, 0.281, 5.385], [7.201, 1.436, 9.825], [6.518, 10.32, 11.715], [9.135, 9.586, 12.635], [9.872, 2.735, 12.022], [4.343, 5.45, 5.698], [10.248, 6.971, 9.208], [5.403, 7.847, 10.172], [7.379, 3.996, 10.336], [2.172, 5.618, 12.476], [3.052, 2.942, 11.918], [2.813, 5.69, 10.017], [8.609, 3.634, 12.59], [1.712, 0.873, 5.32], [1.89, 6.437, 11.086], [5.629, 7.633, 11.742], [3.736, 3.133, 21.802], [6.672, 7.014, 16.08], [2.021, 3.336, 18.169], [8.937, 8.379, 23.756], [1.404, 1.405, 18.238], [10.234, 3.128, 23.384], [2.322, 8.38, 22.283], [4.986, 3.128, 23.386], [6.457, 10.128, 21.994], [8.946, 2.015, 16.214], [8.729, 9.803, 18.192], [8.986, 6.628, 21.798], [9.143, 3.108, 19.784], [8.937, 1.381, 23.756], [10.234, 6.628, 23.384], [10.235, 10.127, 23.385], [7.571, 1.378, 22.28], [4.024, 6.613, 19.668], [7.732, 4.83, 20.105], [3.504, 3.364, 19.548], [6.376, 8.993, 16.518], [8.986, 10.127, 21.799], [3.688, 8.381, 23.76], [9.813, 5.158, 16.472], [2.849, 1.377, 20.027], [3.687, 4.885, 23.76], [2.321, 4.882, 22.284], [8.675, 6.598, 19.617], [7.64, 8.319, 20.214], [0.878, 4.879, 23.806], [3.687, 1.382, 23.759], [8.937, 4.88, 23.757], [1.209, 6.63, 21.995], [10.275, 7.978, 20.003], [8.988, 3.129, 21.798], [6.13, 8.378, 23.804], [2.643, 6.537, 18.186], [6.459, 3.128, 21.995], [1.244, 9.921, 18.827], [4.985, 10.128, 23.385], [5.11, 1.138, 17.022], [10.259, 5.056, 19.93], [6.13, 1.378, 23.807], [6.982, 1.865, 16.655], [1.208, 3.129, 21.997], [1.208, 10.13, 21.996], [7.572, 4.878, 22.281], [0.303, 1.23, 16.596], [2.321, 1.38, 22.285], [1.06, 6.506, 19.509], [2.454, 5.04, 20.247], [7.571, 8.379, 22.281], [3.447, 9.908, 19.393], [4.902, 4.856, 19.505], [9.466, 3.554, 15.186], [3.736, 10.13, 21.801], [4.985, 6.628, 23.384], [6.458, 6.628, 21.994], [3.737, 6.631, 21.8], [0.792, 5.812, 15.457], [4.602, 0.784, 15.156], [0.879, 8.379, 23.808], [9.031, 3.542, 17.75], [5.448, 0.138, 18.78], [6.818, 9.122, 18.52], [7.826, 1.688, 20.154], [10.472, 1.589, 19.617], [0.879, 1.378, 23.808], [4.539, 2.846, 17.828], [6.13, 4.877, 23.806], [2.542, 8.16, 20.214], [7.34, 6.961, 18.047], [0.075, 8.907, 16.757], [6.455, 10.117, 14.208], [6.526, 4.178, 17.921], [3.152, 0.365, 17.535], [8.695, 0.571, 14.74], [5.345, 5.678, 16.339], [6.477, 7.49, 14.079], [6.319, 2.453, 12.159], [2.377, 3.581, 14.302], [9.859, 9.984, 19.845], [8.448, 6.194, 15.512], [4.9, 8.294, 19.131], [2.997, 4.945, 16.294], [8.295, 8.875, 11.096], [2.302, 1.1, 14.702], [9.912, 5.849, 13.371], [10.113, 6.584, 17.934]]}, "structure_after_r2SCAN": {"cell_angstrom": [10.5, 10.5, 29.0], "elements": "O Si O Si O O O O O O Si O Si O O O O Si O Si O O O Si O O Si O O O O Si Si Si O O Si O Si O O O O O O O Si Si Si O Si O Si Si O Si O O O O Si O Si Si O O O O O O Si O O Hf O O Hf Hf Hf Hf O Hf O O Hf O Hf Hf Hf Hf O Hf O O O Hf O O Hf Hf O O O O O O O O O O O Hf Hf O O O O O Hf O Hf Hf O Hf Hf O O O Hf O O O O O O O Hf O O O O O O O Sr Sr Sr O O O O O O Sc O O Sr Sc Sr Sr O", "tags": "01110011101001001010010001100110000011100011000111010000011110111111101121121222211212222111122112211222212212121121222121121112222112111112121111111111111111111", "positions_angstrom": [[3.092, 1.121, 7.558], [2.718, 9.364, 10.485], [5.301, 6.316, 9.635], [6.14, 1.27, 11.082], [2.183, 6.984, 5.766], [3.866, 6.94, 7.807], [2.036, 2.003, 9.754], [9.614, 8.374, 9.716], [10.281, 1.487, 12.807], [9.058, 6.115, 8.476], [9.834, 0.185, 13.762], [5.565, 9.463, 7.399], [1.804, 0.98, 8.523], [0.344, 6.217, 10.566], [3.583, 2.873, 5.744], [0.832, 9.074, 6.405], [9.504, 2.55, 10.437], [8.568, 6.41, 6.965], [1.912, 9.973, 9.219], [7.041, 9.083, 7.961], [3.903, 4.361, 8.041], [2.1, 8.024, 11.189], [1.005, 6.893, 8.078], [4.42, 4.039, 6.526], [9.868, 6.897, 6.076], [4.175, 8.861, 9.96], [7.085, 3.93, 11.953], [9.535, 0.22, 5.397], [8.294, 2.97, 8.026], [2.768, 0.141, 11.536], [4.638, 1.491, 10.474], [8.001, 0.454, 5.93], [0.483, 0.132, 6.132], [3.167, 1.306, 5.952], [6.786, 10.088, 5.192], [8.024, 4.979, 6.343], [2.096, 3.989, 12.847], [6.416, 5.23, 12.641], [6.65, 6.87, 12.716], [7.524, 7.674, 7.207], [7.779, 2.079, 5.751], [0.487, 0.898, 7.578], [6.763, 8.649, 9.526], [0.563, 3.843, 12.255], [7.997, 10.326, 7.459], [5.934, 3.531, 6.733], [3.774, 6.914, 6.163], [8.109, 2.805, 9.612], [3.106, 1.663, 10.958], [0.576, 10.079, 14.554], [7.532, 3.424, 6.675], [8.128, 7.135, 12.103], [3.947, 5.738, 8.914], [5.308, 9.598, 5.802], [4.627, 8.132, 5.451], [0.841, 7.464, 6.554], [4.285, 0.281, 5.385], [7.155, 1.515, 9.824], [6.575, 10.388, 11.741], [9.159, 9.64, 12.739], [9.848, 2.811, 12.02], [4.343, 5.45, 5.698], [10.24, 6.978, 9.221], [5.415, 7.862, 10.167], [7.348, 4.067, 10.338], [2.207, 5.622, 12.46], [2.975, 2.878, 12.002], [2.804, 5.664, 9.998], [8.58, 3.696, 12.587], [1.712, 0.873, 5.32], [1.881, 6.413, 11.074], [5.63, 7.674, 11.733], [3.672, 3.467, 21.87], [6.655, 7.248, 16.137], [1.96, 3.66, 18.243], [8.872, 8.713, 23.824], [1.339, 1.728, 18.344], [10.169, 3.462, 23.452], [2.258, 8.714, 22.352], [4.921, 3.462, 23.454], [6.392, 10.462, 22.062], [8.899, 2.286, 16.25], [8.669, 10.129, 18.246], [8.921, 6.961, 21.867], [9.097, 3.421, 19.868], [8.872, 1.715, 23.824], [10.169, 6.962, 23.452], [10.17, 10.461, 23.453], [7.506, 1.712, 22.349], [3.974, 6.936, 19.746], [7.688, 5.15, 20.162], [3.452, 3.694, 19.624], [6.349, 9.226, 16.536], [8.921, 10.461, 21.867], [3.623, 8.715, 23.828], [9.796, 5.412, 16.59], [2.805, 1.706, 20.078], [3.622, 5.219, 23.828], [2.256, 5.215, 22.353], [8.623, 6.917, 19.696], [7.585, 8.651, 20.266], [0.813, 5.212, 23.875], [3.622, 1.716, 23.827], [8.872, 5.214, 23.825], [1.144, 6.964, 22.064], [10.224, 8.306, 20.037], [8.922, 3.463, 21.866], [6.066, 8.712, 23.872], [2.598, 6.839, 18.238], [6.394, 3.462, 22.064], [1.215, 10.242, 18.907], [4.92, 10.462, 23.454], [5.065, 1.455, 17.084], [10.209, 5.381, 20.0], [6.065, 1.712, 23.875], [6.947, 2.138, 16.688], [1.143, 3.463, 22.065], [1.144, 10.464, 22.064], [7.507, 5.212, 22.349], [0.238, 1.513, 16.696], [2.256, 1.714, 22.353], [1.018, 6.823, 19.565], [2.408, 5.368, 20.31], [7.506, 8.713, 22.349], [3.39, 10.225, 19.454], [4.842, 5.176, 19.569], [9.407, 3.829, 15.215], [3.672, 10.464, 21.869], [4.92, 6.962, 23.453], [6.392, 6.962, 22.062], [3.672, 6.965, 21.868], [0.769, 5.982, 15.521], [4.602, 1.029, 15.215], [0.814, 8.713, 23.876], [9.009, 3.79, 17.799], [5.401, 0.428, 18.798], [6.766, 9.405, 18.553], [7.749, 2.041, 20.195], [10.423, 1.888, 19.736], [0.814, 1.712, 23.876], [4.486, 3.159, 17.888], [6.065, 5.211, 23.874], [2.496, 8.472, 20.269], [7.3, 7.246, 18.108], [0.031, 9.207, 16.89], [6.426, 10.342, 14.296], [6.486, 4.455, 18.033], [3.08, 0.715, 17.566], [8.697, 0.779, 14.781], [5.333, 5.919, 16.407], [6.396, 7.605, 14.108], [6.289, 2.528, 12.163], [2.34, 3.706, 14.369], [9.788, 10.298, 19.936], [8.438, 6.432, 15.6], [4.845, 8.608, 19.188], [2.987, 5.198, 16.366], [8.31, 8.934, 11.195], [2.275, 1.282, 14.966], [9.861, 5.846, 13.498], [10.072, 6.877, 17.989]]}, "run_times": ["melt and quench of 2 cells with the learned potential PET-MAD, 64 runs (161 atoms): 1,983 to 5,101 s each on 4 vCPUs (AMD EPYC, Intel Xeon).", "r²SCAN relaxation, 127 runs (161 atoms): 94 to 748 s each on 16 vCPUs (AMD EPYC, Intel Xeon).", "HSE06 single point, 4 runs (161 atoms): 388 to 964 s each on 16 vCPUs (AMD EPYC, Intel Xeon)."]}